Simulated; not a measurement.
{"formula": "ZrO2", "space_group": "P4_2/nmc", "property": "point defect", "of": {"defect": "Ca on Zr's site"}, "method": {"name": "HSE06 supercell at one k-point, with the atoms relaxed from where r²SCAN left them after a search in PBEsol, and corrected for its size, with r²SCAN's changes of energy in a larger supercell of 144 atoms", "program": "VASP 6.6.1, with our DFT code for the band gap and the permittivities, and pydefect 0.10.1 for the correction", "known_error": "This sort of defect wasn't checked systematically, but donors' levels deeper than 0.1 eV were 0.3 eV from measured ones on average, and anion vacancies' 0.5 eV; those tests had no larger supercell and no relaxation in the hybrid. This method failed a later check on impurities of many sorts, though it would have passed without the cases in Ge. It missed 11 of 52 measured levels, and we allowed at most a fifth. With each missed one put at a band edge, it was off by 17% of the gap on average, and a guess of mid-gap by 24%. That leaves out 54 more, which it hadn't settled or hadn't been run for. Of the 33 in hosts other than Ge it missed 2, and was off by 9%, against that guess's 24%."}, "notes": ["Charges from 0 to −2 were calculated, in a supercell of 60 atoms whose images lie 9.6 Å apart. There, at one mean-value k-point, away from Γ, VASP relaxed 13 defect structures with PBEsol, and then, with r²SCAN, the best at each charge that the defect held. A relaxation stops, often at its first step in the second functional, once it is predicted to gain under 4 meV more in the first or 8 meV in the second, and that gain is counted. One that runs out of steps may have up to 50 meV left. The size correction (after Kumagai and Oba) uses a static permittivity of 18 to 75 by axis.", "This Ca has no valence electron left to give once the defect's charge is −2, so at 0 the further holes are on the host's atoms. Only the nearest neighbours are listed, so longer bonds may be left out.", "The remaining notes are on the crystal's structure and ground state.", "The gap in r²SCAN is typically 20 to 30% too narrow, by our tests."], "caution": "Some of these results are doubtful; see the notes after them.", "values": {"host_band_gap_eV": 5.72, "stable_charges": [0, -2], "further_charges_may_be_stable": true, "transition_levels": [{"charges": "0/-2", "above_valence_band_eV": 1.4, "below_conduction_band_eV": 4.31}]}, "structure": {"origin_choice": 2, "cell": {"a": 3.601, "c": 5.228}, "sites": [["Zr", "2a", 0.75, 0.25, 0.75], ["O", "4d", 0.25, 0.25, 0.0532]], "relaxed_in": "r²SCAN", "starting_structure": "a calculated one from the Materials Project"}, "ground_state": {"method": "r²SCAN", "program": "our DFT code", "energy_above_hull_meV_per_atom": 27, "magnetic_order": "none"}, "notes_on_the_results": {"notes": ["VASP then relaxed the perfect cell and three of the defect's structures in HSE06, on the same lattice. The perfect cell's atoms hardly moved. The valence-band top is the perfect cell's highest level, moved by r²SCAN's step from its k-point to the true top. The gap of 5.72 eV is HSE06's by our DFT code on r²SCAN's structure, plus the 0.01 eV by which relaxing widened it at the cell's k-point.", "With r²SCAN, VASP also relaxed the states that are stable or nearly so in a larger supercell, of 144 atoms whose images lie 12.7 Å apart, and corrected them likewise. That changed their energies by −0.20 eV at 0, +0.04 eV at −1 and +0.08 eV at −2. HSE06 wasn't run in that cell, and its energies at those charges are given the same changes. A still larger cell might move a level by up to as much again, either way.", "As the Fermi level rises through the gap, the defect's charge goes from 0 to −2. (0/−2) lies 1.40 eV above the valence-band top and 4.31 eV below the conduction-band bottom. It takes more than one electron at once (negative U), and there the charge −1 lies 0.58 eV higher. No positive state was found to be stable in the gap.", "Counting from the valence-band top, the study from r²SCAN's energies, in HSE06's gap of 5.71 eV on r²SCAN's structure, has (0/−2) at 1.29 eV.", "At a charge of −2, it has 8 O at 2.28 to 2.48 Å, where Zr had 8 O at 2.07 to 2.40 Å. At a charge of 0, it has 7 O at 2.15 to 2.44 Å, where Zr had 8 O at 2.07 to 2.40 Å (of which 1 O is now 2.71 Å away), and lies 0.3 Å off the site, and one O atom has moved 1.3 Å off its site, and two O have formed a bond of 1.45 Å.", "The defect's own relaxation in HSE06 gained 0.03 eV at 0, 0.02 eV at −1 and 0.01 eV at −2.", "No run was made at a positive charge, since the search stops where PBEsol shows no level of the defect's own for more holes, so such a state isn't ruled out.", "HSE06 often makes so wide a gap too narrow, by a few tenths of an eV or, in the widest, by over 2 eV, so levels may lie further from one edge or both than is given, and one just inside the true gap may be missed.", "The functionals r²SCAN, HSE06 and DD-RSH-CAM agree that this defect can turn negative (an acceptor level), and that it is stable at a charge of 0 and −2. A level counts here however deep it is, and needn't dope the crystal. Further charges may be stable in each. The one level that can be compared is (0/−2): r²SCAN, HSE06 and DD-RSH-CAM put it 23%, 24% and 31% of the way up their gaps, and differ by 8% of the gap. These results aren't independent: each hybrid starts from r²SCAN's structures and spins and tries no other charge, and r²SCAN takes HSE06's band edges.", "Across a series of dopants on Zr's site in this crystal, r²SCAN, HSE06 and DD-RSH-CAM mostly agree on the trend of the levels that all three give as values. Among 11 dopants, 37 pairs of those levels have the same charges and lie at least 5% of the gap apart in some functional, and all three put 35 of these pairs in the same order. That leaves out any level that one of them doesn't settle, on which they may agree less. On whether a dopant can turn positive, negative, both or neither anywhere in the gap, they agree for 9 of the 9 whose stable charges all three give.", "The remaining notes are on the crystal's structure and ground state.", "The crystal lies 27 meV per atom above another structure of this formula, a measured one (COD 2300296) in space group P2_1/c."]}, "run_times": {"this_property": ["Our DFT code, r²SCAN single point (6 atoms, 150 k-points): 6 s on 4 vCPUs (Intel Xeon).", "Our DFT code, HSE06 single point with band energies (6 atoms, 72 k-points, bands at 4 k-points): 11 s on 16 vCPUs (AMD EPYC).", "Our DFT code, r²SCAN single point with band energies (6 atoms, 256 k-points, bands at 4 k-points): 9 s on 4 vCPUs (Intel Xeon).", "Our DFT code, r²SCAN DFPT Γ-point phonons, permittivity and Born charges with their ground state (6 atoms, 150 k-points, further k-points of its own for the field's response): 19 s on 4 vCPUs (AMD EPYC).", "pydefect, finite-size charge corrections, 20 runs: 1 to 4 s each on 4 vCPUs, summing to 43 s.", "Its runs, timed or not, include those on the perfect crystal, and the semilocal search for the defect's structures."]}}